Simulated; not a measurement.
{"formula": "CdInAsS", "space_group": "R3m", "property": "second-order optical susceptibility", "method": {"name": "r²SCAN perturbation theory to third order, for the electrons at low frequency with the ions held, on the structure from r²SCAN+rVV10", "program": "The DFT code, with our own scripts for the figures over directions", "known_error": "The error of these figures isn't known, since our tests against measurement counted no such run."}, "notes": ["The response has local fields but no excitons, and keeps r²SCAN's own gap, which is about 0.6 eV on its k-mesh, though a mesh can miss the band edges."], "caution": "Some of these results are doubtful; see the notes after them.", "structure": {"cell": {"a": 4.232, "c": 20.628}, "sites": [["Cd", "3a", 0, 0, 0], ["In", "3a", 0, 0, 0.4981], ["As", "3a", 0, 0, 0.8733], ["S", "3a", 0, 0, 0.3753]], "relaxed_in": "r²SCAN+rVV10", "starting_structure": "a calculated one, made by putting other elements into a structure from the Materials Project or the Crystallography Open Database and relaxing it with the learned potential PET-OMat"}, "values": {"powder_d_pm_per_V": null, "largest_d_with_pump_and_harmonic_polarised_alike_pm_per_V": null}, "ground_state": {"method": "r²SCAN+rVV10", "program": "dft", "energy_above_hull_meV_per_atom": 20, "magnetic_order": "none"}, "notes_on_the_results": {"notes": ["This run failed a check, so its figures are only in these notes, as calculated, and aren't given as values. In r²SCAN+rVV10 the least direct gap is only 0.53 eV, under our limit of 0.7 eV, below which a response of third order depends strongly on the gap, and may not be converged.", "d = χ⁽²⁾/2 in pm/V, with x along a and z along c: d₃₃ = −69.7, d₂₂ = +57.7, d₃₁ = −4.82, and symmetry gives the rest.", "Kurtz and Perry's root mean square over orientations, as for a powder, is 50.7 pm/V. With the pump and its harmonic polarised alike, d reaches 69.7 pm/V, along c.", "The electrons' refractive index at low frequency is 2.994 for light polarised across c and 2.779 along it. Miller's ratio, the powder's d over the cube of the mean susceptibility of 7.55, is 0.118 pm/V. The run bounds its own numerical error at 0.08 pm/V in an entry of d.", "The remaining notes are on the crystal's structure and ground state.", "At its size, the gap in r²SCAN+rVV10 is typically 20 to 40% too narrow, by our tests, and can be under half the real one."]}, "run_times": {"this_property": ["r²SCAN DFPT Raman tensors and χ⁽²⁾ with their ground state (4 atoms, 6×6×6 k-mesh, 10×10×10 k-mesh for the density and further k-points of its own for the field's response): 3.8 min on 16 vCPUs (AMD EPYC)."]}}